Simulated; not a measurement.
{"formula": "ScVO4", "space_group": "P2/c", "property": "Seebeck coefficient against doping and temperature", "of": {"carriers": "electrons"}, "method": {"name": "Boltzmann equation at a constant relaxation time, on r²SCAN's bands with spin–orbit coupling", "program": "The DFT code and BoltzTraP2 26.3.1", "known_error": "In our only tests with gaps over 1 eV in r²SCAN, on three oxides and TiCoSb, whose gaps reach 2.2 eV, it fell short of all 14 measured coefficients, typically by a third."}, "notes": ["BoltzTraP2 interpolated the bands from 391 k-points that symmetry leaves distinct, and misses further points near the edges by about 1 meV.", "Each mass is that of one parabolic band with as many electrons and the same conductivity or Seebeck coefficient.", "The values without an axis are for grains of all orientations side by side. In so low a symmetry the axes are the conductivity's principal ones, which are found anew at each doping and temperature.", "While one sign of carrier conducts, the coefficient depends on how the relaxation time changes with energy, and not on its length. The second set of values has scattering in proportion to the density of states, which in doped crystals missed measurements by more, nearly always falling short, and sometimes had the wrong sign.", "Doping only moves the Fermi level in the static crystal's bands, which is crude at 10²¹ per cm³. Phonon drag and polarons are left out, and whether the crystal can be so doped or so heated isn't calculated.", "The remaining notes are on the crystal's structure and ground state.", "In our tests on thirteen oxides of pentavalent V, the gap in r²SCAN was from 13% narrower than the measured one to 30% wider, and more often wider."], "caution": "Some of these results are doubtful; see the notes after them.", "values": {"net_doping_per_cm3": [1e+18, 1e+19, 1e+20, 1e+21], "seebeck_coefficient_microvolt_per_K": {"300 K": [-734, -536, -340, -157], "600 K": [-811, -612, -414, -219], "900 K": [-845, -646, -448, -250]}, "seebeck_coefficient_with_scattering_by_density_of_states_microvolt_per_K": {"300 K": [-675, -477, -283, -118], "600 K": [-772, -574, -376, -188], "900 K": [-820, -621, -423, -229]}, "seebeck_coefficient_by_axis_microvolt_per_K": {"best conducting": {"300 K": [-731, -532, -336, -157], "600 K": [-814, -616, -418, -224], "900 K": [-849, -651, -452, -255]}, "second": {"300 K": [-737, -539, -342, -156], "600 K": [-797, -599, -401, -202], "900 K": [-821, -622, -424, -223]}, "third": {"300 K": [-738, -540, -344, -162], "600 K": [-828, -629, -432, -238], "900 K": [-872, -674, -475, -279]}}, "conductivity_over_relaxation_time_1e18_per_ohm_m_s": {"300 K": [0.0068, 0.068, 0.68, 6.4], "600 K": [0.0058, 0.058, 0.58, 5.5], "900 K": [0.0049, 0.049, 0.49, 4.8]}, "conductivity_over_relaxation_time_by_axis_1e18_per_ohm_m_s": {"best conducting": {"300 K": [0.0089, 0.089, 0.88, 8.1], "600 K": [0.0075, 0.075, 0.75, 7.2], "900 K": [0.0066, 0.066, 0.66, 6.4]}, "second": {"300 K": [0.0078, 0.078, 0.77, 7.4], "600 K": [0.0063, 0.063, 0.63, 6.0], "900 K": [0.005, 0.05, 0.49, 4.6]}, "third": {"300 K": [0.0038, 0.038, 0.38, 3.6], "600 K": [0.0035, 0.035, 0.35, 3.4], "900 K": [0.0033, 0.033, 0.33, 3.3]}}, "fermi_level_above_the_conduction_band_bottom_eV": {"300 K": [-0.16, -0.1, -0.04, 0.04], "600 K": [-0.37, -0.25, -0.13, 0.0], "900 K": [-0.6, -0.43, -0.25, -0.06]}, "conductivity_mass_in_electron_masses": {"300 K": [4.1, 4.1, 4.1, 4.4], "600 K": [4.9, 4.9, 4.9, 5.1], "900 K": [5.7, 5.7, 5.7, 5.9]}, "seebeck_mass_in_electron_masses": {"300 K": [6.5, 6.5, 6.5, 6.5], "600 K": [5.8, 5.8, 5.8, 5.6], "900 K": [5.1, 5.1, 5.0, 4.9]}, "highest_power_factor_over_relaxation_time_1e10_W_per_m_K2_s": {"300 K": 16, "600 K": 27, "900 K": 30}, "doping_at_that_power_factor_per_cm3": {"300 K": 1e+21, "600 K": 1e+21, "900 K": 1e+21}, "seebeck_coefficient_at_that_power_factor_microvolt_per_K": {"300 K": -157, "600 K": -219, "900 K": -250}, "gap_of_these_bands_eV": 2.22}, "structure": {"cell": {"a": 4.75, "b": 5.249, "c": 4.947, "beta": 96.97}, "sites": [["Sc", "2e", 0, 0.2473, 0.25], ["V", "2f", 0.5, 0.6972, 0.25], ["O", "4g", 0.2512, 0.0971, 0.5981], ["O", "4g", 0.2653, 0.4215, -0.0023]], "relaxed_in": "r²SCAN", "starting_structure": "a calculated one from the Open Quantum Materials Database"}, "ground_state": {"method": "r²SCAN", "program": "dft", "energy_above_hull_meV_per_atom": 57, "magnetic_order": "none"}, "notes_on_the_results": {"notes": ["The bands have a gap of 2.22 eV, against a gap of 2.22 eV without spin–orbit coupling.", "Within 0.3 eV of their bottom, the conduction bands have minima at a point near k = (0.31, 0.5, 0.24) (2 valleys). Here k is in the reciprocal axes of the conventional cell. Valleys with a barrier of under 15 meV between them count as one.", "The highest power factor is sought among the dopings of 10¹⁷ to 10²¹ per cm³ that give the coefficient the carriers' own sign, and leave the Fermi level within 0.5 eV of the gap. At 300, 600 and 900 K it is still rising at one of those limits.", "The remaining notes are on the crystal's structure and ground state.", "The crystal lies 57 meV per atom above another structure of this formula, a measured one (COD 4501809) in space group I4_1/amd."]}, "run_times": {"this_property": ["r²SCAN+SOC single point with band energies, 3 runs (12 atoms, 90 k-points): from 9 s (bands at 96 k-points) to 78 s (bands at 297 k-points) on 16 vCPUs, summing to 1.7 min.", "BoltzTraP2, band interpolation and Boltzmann transport (12 atoms, 13 bands, 391 irreducible k-points): 9 s on 4 vCPUs (AMD EPYC).", "BoltzTraP2, band interpolation and search for valleys (12 atoms, 13 bands, 391 irreducible k-points): 5 s on 4 vCPUs (AMD EPYC).", "Together these used 29 vCPU-minutes."]}}